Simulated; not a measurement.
{"formula": "Sr4Al6O12(SO4)", "space_group": "I-43m", "property": "piezoelectric response", "method": {"name": "r²SCAN, from the Berry phases and stresses of strained cells, the Born charges and the vibrations at Γ, at 0 K", "program": "dft", "known_error": "In our tests of r²SCAN on three crystals like wurtzite, d₃₃ was 2 to 20% from the measured one, and a soft crystal's coefficients, or those whose electrons' and atoms' parts largely cancel, can be much further off."}, "notes": ["The remaining notes are on the crystal's structure and ground state.", "A real form can lie above another if it is made at high pressure or temperature. DFT can also misrank two forms, as r²SCAN puts rutile above anatase, and hcp Co above bcc.", "The gap in r²SCAN is typically 20 to 30% too narrow, by our tests."], "caution": "Some of these results are doubtful; see the notes after them.", "values": {"largest_longitudinal_e_C_per_m2": null, "largest_longitudinal_d_pC_per_N": null, "largest_shear_d_pC_per_N": null, "size_of_hydrostatic_d_pC_per_N": null, "largest_longitudinal_g_mV_m_per_N": null, "largest_thickness_coupling_k2_percent": null, "largest_shear_thickness_coupling_k2_percent": null, "largest_clamped_film_e31f_C_per_m2": null, "largest_harvesting_figure_GPa": null, "e_C_per_m2": null, "d_pC_per_N": null}, "structure": {"cell": {"a": 9.331}, "sites": [["Sr", "8c", 0.1966, 0.1966, 0.1966], ["Al", "12d", 0.25, 0.5, 0], ["S", "2a", 0, 0, 0], ["O", "8c", 0.4081, 0.4081, 0.4081], ["O", "24g", 0.153, 0.153, 0.454]], "relaxed_in": "r²SCAN", "starting_structure": "a calculated one from the Open Quantum Materials Database"}, "ground_state": {"method": "r²SCAN", "program": "dft", "energy_above_hull_meV_per_atom": 23, "magnetic_order": "none"}, "notes_on_the_results": {"notes": ["No reliable coefficients were found. A vibration at Γ is imaginary, at 94i cm⁻¹, so in r²SCAN the crystal would distort, unless zero-point motion or heat holds it. The response to a strain is given only at a minimum. That vibration's kinetic energy is 95% O. Moving the atoms along the vibration at 94i cm⁻¹ would lower the space group to I-4, R3 or Cm, or further, depending on how its components are combined.", "The remaining notes are on the crystal's structure and ground state.", "The crystal lies 23 meV per atom above another structure of this formula, in space group Aem2."]}, "run_times": {"this_property": ["r²SCAN DFPT Γ-point phonons, permittivity and Born charges with their ground state (27 atoms, 3×3×3 k-mesh, further k-points of its own for the field's response): 80 s on 16 vCPUs (Intel Xeon)."]}}